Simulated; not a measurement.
{"formula": "Rb3PmSm2S6", "space_group": "C2/m", "property": "effective masses", "method": {"name": "r²SCAN+rVV10 without spin–orbit coupling or phonons, as the bare bands' conductivity masses, averaged over each edge's carriers at 300 K", "program": "Our DFT code and BoltzTraP2 26.3.1", "known_error": "We have no test with 4f electrons in the core, and in our tests against HSE06 with spin–orbit coupling, r²SCAN's mean masses were 8% off for the electrons of 12 semiconductors and 13% off for the holes of nine, which were mostly too light."}, "notes": ["A carrier's mass is the harmonic mean over directions.", "The distance to the next band is the least at one k-point, among the states within 0.1 eV of the edge.", "Real 4f levels, which are left out, can lie within the gap, and then take the place of a band edge.", "Spin–orbit coupling splits a degenerate valence top, and can make the holes' density-of-states mass lighter.", "Coordinates of k are in the reciprocal axes of the conventional cell.", "The remaining notes are on the crystal's structure and ground state.", "Pm and Sm are calculated as trivalent, with their 4f electrons held in the core, so those moments and levels are left out. Their PAW files are pslibrary's, regenerated with an added f projector that was set by agreement with VASP.", "Sm's empty 4f level may really lie below the conduction band, and narrow the gap.", "The gap in r²SCAN+rVV10 is usually too narrow, unless a real 4f level lies inside it."], "structure": {"cell": {"a": 7.174, "b": 12.426, "c": 7.991, "beta": 107.42}, "sites": [["Rb", "2a", 0, 0, 0], ["Rb", "4g", 0, 0.3336, 0], ["Pm", "2d", 0, 0.5, 0.5], ["Sm", "4h", 0, 0.1666, 0.5], ["S", "4i", 0.2311, 0, 0.6981], ["S", "8j", 0.2335, 0.3326, 0.698]], "relaxed_in": "r²SCAN+rVV10", "starting_structure": "a calculated one from the Alexandria database"}, "values": {"electron_mass_mₑ": 0.55, "electron_masses_by_direction_mₑ": {"along a": 0.5, "along b": 0.5, "normal to the ab plane": 0.7}, "electron_density_of_states_mass_mₑ": 1.4, "effective_density_of_conduction_states_at_300_K_per_cm3": 3.9e+19, "conduction_bottom_at": "zone-boundary point k = (0.5, 0.5, −0.5)", "distance_to_the_next_conduction_band_eV": 0.38, "hole_mass_mₑ": 0.9, "hole_masses_by_direction_mₑ": {"along b": 0.65, "along a": 0.65, "normal to the ab plane": 3.9}, "hole_density_of_states_mass_mₑ": 1.8, "effective_density_of_valence_states_at_300_K_per_cm3": 6e+19, "valence_top_at": "Γ", "distance_to_the_next_valence_band_eV": 0.0}, "ground_state": {"method": "r²SCAN+rVV10", "program": "our DFT code", "energy_above_hull_meV_per_atom": 0, "magnetic_order_without_4f_moments": "none"}, "notes_on_the_results": {"notes": ["Two bands meet at the valence top, to within 5 meV."]}, "run_times": {"this_property": ["Our DFT code, r²SCAN+rVV10 single point with band energies, 6 runs (12 atoms, 30 k-points): from 7 s (bands at 53 k-points) to 23 s (bands at 262 k-points) on 16 vCPUs, summing to 89 s.", "BoltzTraP2, band interpolation and Boltzmann transport (12 atoms, 7 bands, 783 irreducible k-points): 28 s on 4 vCPUs (AMD EPYC).", "Together these used 26 vCPU-minutes."]}}